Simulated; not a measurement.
{"formula": "Sr2IrN2", "space_group": "I4/mmm", "property": "relaxed structure and formation energy", "method": {"name": "r²SCAN", "program": "dft", "known_error": "On compounds other than oxides and halides in our tests, it missed measured formation enthalpies by 0.06 eV per atom and volumes by 1.6% on average. Its competing phases and elements may have used one too. Put on one zero, their energies agreed within 0.13 meV per atom in nine of ten, but about one magnetic run in fifty ended in another state."}, "notes": ["A learned potential took the relaxation's first steps, and DFT finished it. No distortion of lower symmetry was looked for, except any that an order of spins or orbitals brings, so the crystal may be unstable against one.", "The values with spin–orbit coupling rest on a further run, with no atom moved and the spins started along c. All the others leave it out.", "The hull is built from a list of measured and predicted phases of these elements, in the same method. Most of those were relaxed by a learned potential and then loosely by DFT, which in a few left the potential's cell as it was.", "In our tests the cohesive energies of 22 transition metals missed by 0.4 eV per atom on average, and a compound carries its elements' errors in proportion.", "The states at the Fermi level are averaged over about 0.1 eV.", "The formation energy is relative to fcc Sr (ferromagnetic in r²SCAN, unlike the real metal; the moments lower that metal by about 8 meV per Sr atom), fcc Ir and N₂ molecules.", "Our list of phases has no other structure of this formula, so none was compared."], "caution": "Some of these results are doubtful; see the notes after them.", "structure": {"cell": {"a": 3.904, "c": 12.531}, "sites": [["Sr", "4e", 0, 0, 0.3556], ["Ir", "2a", 0, 0, 0], ["N", "4e", 0, 0, 0.1474]], "relaxed_in": "r²SCAN", "before_relaxation": {"source": "a calculated one, made by putting other elements into a structure from the Materials Project or the Crystallography Open Database and relaxing it with the learned potential PET-OMat", "space_group": "I4/mmm", "cell": {"a": 3.932, "c": 12.565}, "sites": [["Sr", "4e", 0, 0, 0.3562], ["Ir", "2a", 0, 0, 0], ["N", "4e", 0, 0, 0.1481]]}}, "values": {"formation_energy_eV_per_atom": -0.715, "energy_above_hull_meV_per_atom": 0, "cohesive_energy_eV_per_atom": 4.77, "band_gap_eV": 0.0, "states_at_fermi_level_per_eV_per_atom": 0.47, "unenhanced_sommerfeld_coefficient_mJ_per_K2_per_mol_of_atoms": 1.11, "density_g_per_cm3": 6.88, "volume_Å3_per_atom": 19.1, "magnetic_order": "antiferromagnetic", "kind_of_order_is_decided_in_this_method": true, "net_moment_μB_per_formula_unit": 0.0, "formation_energy_with_spin_orbit_eV_per_atom": -0.717, "band_gap_with_spin_orbit_eV": 0.0, "states_at_fermi_level_with_spin_orbit_per_eV_per_atom": 0.45, "dimensions_of_bonding": 3, "is_polar": false, "nearest_neighbours_Å": {"Ir–N": 1.85, "Sr–N": 2.61}, "neighbours": {"Sr": "5 N (1 at 2.61 and 4 at 2.76 Å) [SrN₅ square pyramid]", "Ir": "2 N at 1.85 Å (180° apart)", "N": "1 Ir at 1.85 Å and 5 Sr (1 at 2.61 and 4 at 2.76 Å)"}, "shortest_distances_of_other_pairs_Å": {"Sr–Ir": 3.3, "Sr–Sr": 3.62, "Ir–Ir": 3.9}, "lowest_mixture_of_other_formulas": [{"formula": "SrIrN", "space_group": "P4_2/mmc", "share_of_atoms": 0.6, "formation_energy_eV_per_atom": -0.721, "structure_is_from": "OQMD"}, {"formula": "SrN", "space_group": "C2/m", "share_of_atoms": 0.4, "formation_energy_eV_per_atom": -0.679, "structure_is_from": "the Materials Project"}], "energy_above_that_mixture_meV_per_atom": -11}, "notes_on_the_results": {"notes": ["Through its 5 N, Sr shares edges with 8 Sr, and corners with 4 Sr (Sr–N–Sr 178°). That count leaves out Ir.", "The relaxed crystal is itself among the listed phases, one from Alexandria.", "DFT often gives a metal weak moments that the real one lacks, so this one's may not be real."]}, "run_times": {"relaxation_and_ground_state": ["The learned potential PET-MAD, first guess at the structure, which DFT may not use (5 atoms): 10 s on 4 vCPUs (Intel Xeon).", "r²SCAN single point, 14 runs: from 4 s (5 atoms, 392 k-points, spin-polarised, light settings) to 28 s (10 atoms, 288 k-points, spin-polarised, light settings) on 4 vCPUs, summing to 2.7 min.", "r²SCAN single point (20 atoms, 144 k-points, spin-polarised, light settings): 3 s on one H100 GPU.", "r²SCAN relaxation, 2 runs (spin-polarised, 5 steps): 17 s (5 atoms, 400 k-points) and 18 s (10 atoms, 196 k-points) on 4 vCPUs.", "r²SCAN single point with band energies (10 atoms, 486 k-points, bands at 126 k-points, spin-polarised): 45 s on 4 vCPUs (Intel Xeon 6975P-C).", "r²SCAN single point with density of states (10 atoms, 128 k-points, 1,024-point k-mesh for the density of states, spin-polarised): 51 s on 4 vCPUs (Intel Xeon Platinum 8259CL).", "r²SCAN+SOC single point with density of states (10 atoms, 128 k-points, 1,024-point k-mesh for the density of states): 63 s on 16 vCPUs (AMD EPYC).", "Together these used 37 vCPU-minutes and 3 s of an H100."]}}